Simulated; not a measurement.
{"formula": "TiP4O12", "space_group": "C2/c", "property": "effective masses", "method": {"name": "r²SCAN without spin–orbit coupling or phonons, as the bare bands' conductivity masses, averaged over each edge's carriers at 300 K", "program": "The DFT code and BoltzTraP2 26.3.1"}, "notes": ["A carrier's mass is the harmonic mean over directions.", "The distance to the next band is the least at one k-point, among the states within 0.1 eV of the edge.", "Values are capped at 50 mₑ. A heavier mass is only rough, and the interpolation's noise can make it far too light.", "Coordinates of k are in the reciprocal axes of the conventional cell.", "The remaining notes are on the crystal's structure and ground state.", "The gap in r²SCAN is typically 20 to 30% too narrow, by our tests."], "caution": "Some of these results are doubtful; see the notes after them.", "structure": {"cell": {"a": 11.806, "b": 8.191, "c": 9.799, "beta": 116.92}, "sites": [["Ti", "4c", 0.25, 0.25, 0], ["P", "8f", -0.0086, 0.2422, 0.0282], ["P", "8f", 0.1812, 0.0057, 0.6959], ["O", "8f", 0.0324, 0.3875, 0.4058], ["O", "8f", 0.057, 0.0967, 0.1547], ["O", "8f", 0.0715, 0.2429, 0.9413], ["O", "8f", 0.1409, 0.1545, 0.5818], ["O", "8f", 0.228, 0.0693, 0.8556], ["O", "8f", 0.2267, 0.4037, 0.8354]], "relaxed_in": "r²SCAN", "starting_structure": "a calculated one from the Materials Project"}, "values": {"electron_mass_mₑ": 5.4, "electron_masses_by_direction_mₑ": {"along c": 3.1, "along b": 4.3, "normal to the bc plane": "over 50"}, "electron_density_of_states_mass_mₑ": 6.6, "effective_density_of_conduction_states_at_300_K_per_cm3": 4.3e+20, "conduction_bottom_at": "zone-boundary point k = (1, 0, 0)", "distance_to_the_next_conduction_band_eV": 0.06, "hole_mass_mₑ": 7.6, "hole_masses_by_direction_mₑ": {"along c": 3.0, "along b": 18, "normal to the bc plane": "over 50"}, "hole_density_of_states_mass_mₑ": 11, "effective_density_of_valence_states_at_300_K_per_cm3": 9.4e+20, "valence_top_at": "near k = (0, 0.55, 0)", "distance_to_the_next_valence_band_eV": 0.02}, "ground_state": {"method": "r²SCAN", "program": "dft", "energy_above_hull_meV_per_atom": 45, "magnetic_order": "none"}, "notes_on_the_results": {"notes": ["Electrons, whose edge lies at the zone-boundary point k = (1, 0, 0): 3.14 mₑ along c, 4.29 along b and 220 normal to the bc plane, with a harmonic mean of 5.40. Their density-of-states mass, with all bands and valleys, is 6.60 mₑ. At the edge's own wavevector, the next band lies 0.17 eV higher. Among the states within 0.1 eV of the edge, that vertical distance falls to about 0.06 eV.", "Holes, whose edge lies at a point near k = (0, 0.55, 0): 3.01 mₑ along c, 17.8 along b and 190 normal to the bc plane, with a harmonic mean of 7.62. Their density-of-states mass, with all bands and valleys, is 11.2 mₑ. At the edge's own wavevector, the next band lies 0.43 eV lower. Among the states within 0.1 eV of the edge, that vertical distance falls to about 0.02 eV.", "The remaining notes are on the crystal's structure and ground state.", "Another structure of this formula, one from the Materials Project in space group Pbcn, lies 28 meV per atom below the crystal."], "on_the_method": {"known_error": "We have no test on bands as narrow as its electrons' and holes', whose masses depend strongly on the functional, and whose real carriers often hop as small polarons."}}, "run_times": {"this_property": ["r²SCAN single point with band energies, 5 runs (34 atoms, 30 k-points): from 15 s (bands at 44 k-points) to 2.5 min (bands at 320 k-points) on 16 vCPUs, summing to 5.1 min.", "r²SCAN single point with band energies (34 atoms, 30 k-points, bands at 1 k-point): 14 s on 4 vCPUs (AMD EPYC).", "BoltzTraP2, band interpolation and Boltzmann transport (34 atoms, 9 bands, 559 irreducible k-points): 9 s on 4 vCPUs (AMD EPYC).", "Together these used 83 vCPU-minutes."]}}